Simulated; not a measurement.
{"formula": "Hg3BeS4", "space_group": "I-42m", "property": "effective masses", "method": {"name": "r²SCAN without spin–orbit coupling or phonons, as the bare bands' conductivity masses, averaged over each edge's carriers at 300 K", "program": "The DFT code and BoltzTraP2 26.3.1"}, "notes": ["A carrier's mass is the harmonic mean over directions.", "The distance to the next band is the least at one k-point, among the states within 0.1 eV of the edge.", "Spin–orbit coupling splits a degenerate valence top, and can make the holes' density-of-states mass lighter."], "caution": "Some of these results are doubtful; see the notes after them.", "structure": {"cell": {"a": 5.661, "c": 11.19}, "sites": [["Hg", "2a", 0, 0, 0], ["Hg", "4d", 0, 0.5, 0.25], ["Be", "2b", 0, 0, 0.5], ["S", "8i", 0.2164, 0.2164, 0.39]], "relaxed_in": "r²SCAN", "starting_structure": "a calculated one from the Open Quantum Materials Database"}, "values": {"electron_mass_mₑ": 0.12, "electron_masses_by_direction_mₑ": {"in the ab plane": 0.11, "along c": 0.14}, "electron_density_of_states_mass_mₑ": 0.11, "effective_density_of_conduction_states_at_300_K_per_cm3": 9.6e+17, "conduction_bottom_at": "Γ", "distance_to_the_next_conduction_band_eV": 2.07, "hole_mass_mₑ": 0.72, "hole_masses_by_direction_mₑ": {"in the ab plane": 0.75, "along c": 0.67}, "hole_density_of_states_mass_mₑ": 1.3, "effective_density_of_valence_states_at_300_K_per_cm3": 3.6e+19, "valence_top_at": "Γ", "distance_to_the_next_valence_band_eV": 0.0}, "ground_state": {"method": "r²SCAN", "program": "dft", "energy_above_hull_meV_per_atom": 50, "magnetic_order": "none"}, "notes_on_the_results": {"notes": ["Two bands meet at the valence top.", "The gap of these bands, 0.79 eV, is well under HSE06's with spin–orbit coupling, 1.37, so a light band's mass is probably too light.", "The remaining notes are on the crystal's structure and ground state.", "Without spin–orbit coupling, a narrow gap in r²SCAN of a compound of Sb, Te, Hg or Tl can be too wide as well as too narrow."], "on_the_method": {"known_error": "These bands' gap is far from HSE06's, which our tests don't cover, and a light band's mass can then be off by a factor of two or more."}}, "run_times": {"this_property": ["r²SCAN single point with band energies (8 atoms, 147 k-points, bands at 38 k-points): 10 s on 4 vCPUs (AMD EPYC).", "r²SCAN single point with band energies, 5 runs (8 atoms, 147 k-points): from 5 s (bands at 163 k-points) to 16 s (bands at 253 k-points) on 16 vCPUs (AMD EPYC), summing to 55 s.", "BoltzTraP2, band interpolation and Boltzmann transport (8 atoms, 4 bands, 593 irreducible k-points): 23 s on 4 vCPUs (AMD EPYC).", "Together these used 17 vCPU-minutes."]}}